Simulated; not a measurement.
{"formula": "LaRhCuAl2", "space_group": "P4/nmm", "property": "Bader charges", "method": {"name": "r²SCAN, with Bader's analysis of the density", "program": "our DFT code", "known_error": "In our tests on over 100 crystals, our DFT code's and VASP's mean charges of an element differed by 0.01 e in the median, and by about 0.3 e at most, in perchlorates, where our DFT code's match a calculation with all the electrons."}, "notes": ["Sites are numbered by element in the order of the structure's list, and are given only where an element's atoms differ by 0.05 e or more.", "A Bader charge is not an oxidation state: in a salt it's usually smaller, and in an alloy it also counts how the atoms share the space.", "Our own script averages the atoms' charges, and gives any maximum of the density on a bond between two like atoms of a non-metal or metalloid to those atoms.", "Electrons between the atoms, as in an electride, count as an atom's unless the density has a maximum there."], "structure": {"origin_choice": 2, "cell": {"a": 4.318, "c": 10.019}, "sites": [["La", "2c", 0.25, 0.25, 0.2446], ["Rh", "2a", 0.75, 0.25, 0], ["Cu", "2c", 0.25, 0.25, 0.63], ["Al", "2b", 0.75, 0.25, 0.5], ["Al", "2c", 0.25, 0.25, 0.8821]], "relaxed_in": "r²SCAN", "starting_structure": "a calculated one from the Open Quantum Materials Database"}, "values": {"mean_charges_e": {"La": 1.5, "Rh": -1.93, "Cu": -2.0, "Al": 1.21}, "charges_of_unlike_sites_e": {"Al1": 0.9, "Al2": 1.53}, "mean_basin_volumes_Å3": {"La": 21.8, "Rh": 24.8, "Cu": 25.0, "Al": 10.9}}, "ground_state": {"method": "r²SCAN", "program": "our DFT code", "energy_above_hull_meV_per_atom": 29, "magnetic_order": "none"}, "run_times": {"this_property": ["Our DFT code, r²SCAN single point with Bader charges (10 atoms, 486 k-points): 26 s on 4 vCPUs (AMD EPYC)."]}}